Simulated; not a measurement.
{"formula": "HgCdS2", "space_group": "Pmn2_1", "property": "infrared spectrum", "method": {"name": "r²SCAN+rVV10, from the harmonic vibrations at Γ and the Born charges, with the response to a field in r²SCAN", "program": "dft", "known_error": "In our tests of r²SCAN on 200 measured infrared and Raman lines of 41 crystals, half of the frequencies were within 1.6% and nine in ten within 7%, soft ones worst, but no intensity was compared with a measurement."}, "notes": ["By symmetry, the optical modes are 4A2, seen in Raman spectra alone; and 7A1 + 3B1 + 7B2, seen in both Raman and infrared spectra.", "The lines are at their harmonic, transverse frequencies. Stability away from Γ wasn't calculated. Only some are described one by one, mostly the strongest. Intensities are areas, averaged over directions and for a mole of the formula as it's written. A relative one has the largest as 100, and is null where symmetry forbids the line. Brackets give the direction of the field that is absorbed. Only the main shares of the kinetic energy are given. A line with no motion named may still stretch bonds.", "The values leave out spin–orbit coupling.", "The remaining notes are on the crystal's structure and ground state.", "Without spin–orbit coupling, a narrow gap in r²SCAN+rVV10 of a compound of Sb, Te, Hg or Tl can be too wide as well as too narrow."], "caution": "Some of these results are doubtful; see the notes after them.", "structure": {"cell": {"a": 4.162, "b": 7.181, "c": 6.779}, "sites": [["Hg", "2a", 0, 0.0849, 0], ["Cd", "2a", 0, 0.4175, 0.4984], ["S", "2a", 0, 0.0847, 0.6223], ["S", "2a", 0, 0.4205, 0.1244]], "relaxed_in": "r²SCAN+rVV10", "starting_structure": "a calculated one from the Alexandria database"}, "values": {"infrared_active_lines": 17, "strongest_line_cm-1": 209, "its_intensity_km_per_mol": 412, "total_intensity_km_per_mol": 1320, "highest_polar_longitudinal_frequency_cm-1": 297, "lines": [{"frequency_cm-1": 19, "symmetry": "A2", "relative_intensity": null, "raman_active": true, "kinetic_energy": "Hg 93%"}, {"frequency_cm-1": 194, "symmetry": "A1 (∥ c)", "relative_intensity": 97, "raman_active": true, "kinetic_energy": "S 85%", "motion": "stretches Hg–S"}, {"frequency_cm-1": 197, "symmetry": "B1 (∥ a)", "relative_intensity": 87, "raman_active": true, "kinetic_energy": "S 87%", "motion": "stretches Hg–S"}, {"frequency_cm-1": 209, "symmetry": "B2 (∥ b)", "relative_intensity": 100, "raman_active": true, "kinetic_energy": "S 79%, Cd 18%", "motion": "stretches Hg–S and Cd–S"}, {"frequency_cm-1": 230, "symmetry": "A1 (∥ c)", "relative_intensity": 2, "raman_active": true, "kinetic_energy": "S 88%", "motion": "stretches Hg–S and Cd–S"}, {"frequency_cm-1": 251, "symmetry": "B1 (∥ a)", "relative_intensity": 18, "raman_active": true, "kinetic_energy": "S 82%, Cd 17%", "motion": "stretches Cd–S"}, {"frequency_cm-1": 255, "symmetry": "A1 (∥ c)", "relative_intensity": 10, "raman_active": true, "kinetic_energy": "S 86%", "motion": "stretches Cd–S"}, {"frequency_cm-1": 297, "symmetry": "B2 (∥ b)", "relative_intensity": 0, "raman_active": true, "kinetic_energy": "S 97%", "motion": "stretches Cd–S"}], "all_absorbing_lines_cm-1": [26, 27, 44, 45, 103, 107, 127, 194, 197, 209, 230, 251, 255, 273, 284, 295, 297], "their_relative_intensities": [0, 0, 1, 0, 1, 0, 1, 97, 87, 100, 2, 18, 10, 1, 1, 0, 0]}, "ground_state": {"method": "r²SCAN+rVV10", "program": "dft", "energy_above_hull_meV_per_atom": 25, "magnetic_order": "none"}, "notes_on_the_results": {"notes": ["The second strongest line, at 194 cm⁻¹, is 97% as strong as the strongest, so a small error could make them change places.", "The Born charges, as means over directions and each element's atoms, are 2.66 for Hg, 2.22 for Cd and −2.44 for S.", "The lowest vibration at Γ, at 19 cm⁻¹, is too near zero to tell whether the crystal would distort."]}, "run_times": {"this_property": ["r²SCAN+rVV10 finite-difference Γ-point phonons with their ground state (8 atoms, 180 k-points): 3.8 min on 16 vCPUs (AMD EPYC).", "r²SCAN DFPT permittivity and Born charges with their ground state (8 atoms, 180 k-points, 768-point k-mesh for the field's response in a reduced basis): 1.7 min on 16 vCPUs (AMD EPYC).", "Together these used 88 vCPU-minutes."]}}